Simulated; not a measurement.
{"formula": "SrPt2SnSb", "space_group": "P2_1/m", "property": "Mössbauer parameters", "of": {"nucleus": "121Sb"}, "method": {"name": "r²SCAN", "program": "dft", "known_error": "In our tests its isomer shifts missed 16 measured ones by 0.5 mm/s on average, and its quadrupole couplings missed 83 measured ones of various elements, three of them Sb's, by 10% in the median."}, "notes": ["The parameters are for atoms at rest. Velocities are for the γ ray of 37.13 keV. The coupling is eQVzz, for the ground level's tabulated quadrupole moment Q of −543 mb (Stone, IAEA, INDC(NDS)-0833, 2021).", "The isomer shift is against InSb, from the density at the nucleus by a straight line that is fitted to the measured shifts of 16 sites. In our tests that line put InSb itself at +0.47 mm/s, and not at zero. How well it ranks similar crystals hasn't been tested.", "Spin–orbit coupling is left out, which can move the gradients at and beside Pt, Sn and Sb. In our tests it moved some heavy elements' by next to nothing, and Bi's in Bi₂Se₃ by over half."], "structure": {"cell": {"a": 4.896, "b": 4.732, "c": 10.126, "beta": 93.18}, "sites": [["Sr", "2e", 0.2406, 0.25, 0.2482], ["Pt", "2e", 0.2677, 0.25, 0.6219], ["Pt", "2e", 0.819, 0.25, 0.0024], ["Sn", "2e", 0.3043, 0.25, 0.888], ["Sb", "2e", 0.7542, 0.25, 0.5035]], "relaxed_in": "r²SCAN", "starting_structure": "a calculated one from the Open Quantum Materials Database"}, "values": {"sites": {"Sb": {"isomer_shift_mm_per_s": -0.13, "quadrupole_coupling_mm_per_s": 7.56, "Vzz_1e21_V_per_m2": -17.2, "asymmetry": 0.41, "Vzz_axis": "at 62° to its shortest bond (to Pt)"}}}, "ground_state": {"method": "r²SCAN", "program": "dft", "energy_above_hull_meV_per_atom": 46, "magnetic_order": "none"}, "notes_on_the_results": {"notes": ["By Löwdin's projections, Sb's valence shell holds 1.61 s and 3.35 p electrons, of which the p orbital along the axis of Vzz holds 1.25 electrons, and the two across it 1.05 each on average. These counts move charge from anions to cations, so they compare only between sites with like neighbours, and to about 0.03 electron. In our tests such counts followed large changes of a gradient, but not always those of about 10%. In a few test crystals an s electron was worth about −19 mm/s of shift, and a p electron +1."]}, "run_times": {"this_property": ["r²SCAN single point with electric field gradients, 2 runs (10 atoms): 14 s (858 k-points) and 48 s (1,716 k-points) on 16 vCPUs.", "r²SCAN single point (10 atoms, 384 k-points): 15 s on 16 vCPUs (AMD EPYC).", "Together these used 21 vCPU-minutes."]}}